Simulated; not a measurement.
{"what": "the Hf 4f XPS line, atom by atom", "series": ["the Hf 4f line in this stack, by the atom's bonds and depth, with typical atoms of the commonest and the most unlike bondings"], "stack": "orthorhombic Hf₀.₅Zr₀.₅O₂ between TiN(111) electrodes with 5.6 more O per nm²", "model": "The clean cell has 374 atoms and an area of 160 Å², with sides of 15.2 and 10.5 Å. It repeats the electrode and the oxide with no vacuum, so it's a shorted capacitor with two interfaces, whose outer planes of metal are 18.1 Å apart. The electrode is 7 atomic planes of rock-salt TiN(111), ending in Ti. It's strained by +1.6% and +1.3% in the plane, to fit the oxide, which has r²SCAN's lattice. The oxide has 9 O atoms beyond its formula for each interface. Its interior is polarised across the layers, from interface 2 towards interface 1, and its planes of Hf and Zr alternate. From interface 1 to 2, its planes of 12 cations have 20, 24, 25, 24, 24, 24 and 21 O atoms before, between and after them. The oxide's first layer at interface 1 is polarised the other way, which makes a head-to-head wall about 5 Å in, with an extra O atom. The learned potential PET-MAD annealed its faces from 2200 K, with springs that kept the electrode whole and the layers from mixing. r²SCAN took the lowest of 3 such stacks, tried 14 local disturbances on it (none of the last round lowered it by over 0.06 eV), and relaxed its atoms and period. It is one model, and a real interface has many structures. The Zr atoms at the head-to-head wall can trap electrons, which then count in the charge state of a defect beside them.", "method": "XPS binding energies by ΔSCF in VASP 6.6.1, with plane waves to 420 eV and PAW potentials, in the meta-GGA r²SCAN, the meta-GGA LAK and the GGA PBEsol, each self-consistent. A binding energy is the total energy with one core electron taken from one atom, less the ground state's, with the atoms held. The valence electrons relax about the hole. The hole is spherical and has no spin, and the other core electrons are frozen, so there are no multiplets, spin–orbit splittings, satellites or widths. The structures were relaxed beforehand in our DFT code's r²SCAN. The runs have the one k-point (¼, ¼, 0), 0.2 eV of Gaussian smearing and no spin. The electron goes to the Fermi level, so the cell stays neutral. The hole's periodic images are removed by this study's own model of a Gaussian charge between grounded plates, with the oxide's calculated optical permittivity. The metal's electrons screen the hole, partly on its own atom, whose gain is counted in the bands within about 1 eV of the Fermi level. Holes are made only in the metal and within about 5.5 Å of it, since in so small a cell a further one and its images can pull the oxide's conduction band down to the Fermi level. The PAW files are Hf_sv_GW, N, O, Ti_sv and Zr_sv. Where mixing didn't settle, a run went on by direct minimisation, and any error from FEXCP is that first try's.", "known_errors": "Against measurements, this study's HSE06 values (r²SCAN's at metals) were off on average by 0.32 eV (28.4%) in 55 shifts of atoms at interfaces or defects (with the right sign in 50 of the 51 of 0.3 eV or more), 0.33 eV (12.1%) in 16 shifts between layers (with the right sign in 16 of the 16 of 0.3 eV or more) and 0.42 eV (42% of a typical shift of 1 eV) in 38 lines counted from another element's or from a metal's Fermi level. Our marks are 25% with nine right signs in ten for each of the first two groups, and 0.5 eV for the third. By those, the first misses. Without GeO₂'s values, whose miss led us to change Ge's PAW file, the first group was 0.29 eV (26.6%) off, and the first misses. 49 more measured values have no calculated one. A measured peak's assignment to a bonding is itself often inferred, and some were measured on another shell, as Ga's and Ge's 3d. As a test of the frozen core, HSE06's shifts between gas molecules were set against all-electron ΔSCF in PySCF: Hf 4f was, on average over 3 shifts, 0.29 eV (21%) too large. The oxide's binding energies include this model's interface dipole, and are probably too high: against 18 measurements, such stacks' barriers for electrons in our DFT code's HSE06 were 0.8 eV off on average (25%) with oxidised interfaces and 1.3 eV (42%) with stoichiometric ones, mostly too low. In r²SCAN, in two stacks on Ru, a 4 × 4 mesh of k-points lowered the metal's line by 0.12 to 0.13 eV, which can be most of a metal atom's shift, and six of the oxide's by up to 0.06 eV (6% of a shift of 1 eV). In four stacks, twice the area moved eight of the oxide's lines by −0.07 to +0.12 eV. It raised most those whose hole draws part of an electron into the oxide, as happens where the barrier is low. ", "notes": ["No value is given where the hole and its periodic images pull an empty level of the oxide down to the Fermi level, and so draw electrons from the metal, which sudden photoemission need not do. That is so in r²SCAN, LAK and PBEsol for Hf299, Hf303 and Hf308.", "A hole within 3.5 Å of the metal can take much of an electron from it. Its value is then that of this well-screened state, which lies up to about 1 eV under the poorly screened one, may hold only part of the line's intensity, and doesn't count in a mean line. That is so in r²SCAN, LAK and PBEsol for Hf158."], "conventions": "A shift is positive where the binding energy is higher, and counts from a layer's mean line in the clean stack: Hf 4f from that of the orthorhombic Hf₀.₅Zr₀.₅O₂. A mean line is that of the layer's regular inner atoms, with their mean initial state and the mean screening of up to three of them. In the oxide they are those 3 to 5.5 Å from the metal, which screens them more than it would a thick film, and so unevenly that this zero is uncertain by a few tenths of an eV. A shift's initial-state part is that of the core's Kohn–Sham level in the ground state, and its final-state part is the rest, which comes from how the hole is screened. Each binding energy is calculated as a difference from the same line in a gas. A shift uses no measured value. Bader charges are our DFT code's, in r²SCAN, without the hole. Atoms keep their numbers in the clean stack. A depth counts from the plane that divides two layers, which an interface's own atoms can lie on either side of.", "mean_lines": [{"line": "Hf 4f", "layer": "orthorhombic Hf₀.₅Zr₀.₅O₂", "inner_atoms": 12, "of_which_a_hole_counts_in_the_mean": 0, "shift_eV": "the zero", "standard_deviation_of_their_initial_state_shifts_in_PBEsol_eV": 0.11}], "atoms_with_a_hole": [{"atom": "Hf158", "place": "3.0 Å into the orthorhombic Hf₀.₅Zr₀.₅O₂ from the electrode's outer plane at interface 1", "bonds_angstrom": {"O359": 2.051, "O181": 2.091, "O173": 2.099, "O168": 2.12, "O184": 2.156, "O147": 2.355, "O363": 2.818}, "bader_charge": 2.52, "Hf 4f binding energy from the Fermi level, less that of gaseous HfF₄ from the vacuum, eV": {"r²SCAN": -8.4, "LAK": -8.26, "PBEsol": -8.36}, "its_gain_of_electrons_with_the_hole_in_r²SCAN": 0.67}, {"atom": "Hf308", "place": "5.5 Å into the orthorhombic Hf₀.₅Zr₀.₅O₂ from the electrode's outer plane at interface 2", "bonds_angstrom": {"O296": 2.065, "O332": 2.071, "O310": 2.089, "O278": 2.119, "O313": 2.186, "O295": 2.206, "O274": 2.237}, "bader_charge": 2.74}, {"atom": "Hf303", "place": "5.4 Å into the orthorhombic Hf₀.₅Zr₀.₅O₂ from the electrode's outer plane at interface 2", "bonds_angstrom": {"O290": 2.047, "O326": 2.068, "O283": 2.093, "O316": 2.144, "O289": 2.189, "O279": 2.236, "O319": 2.278}, "bader_charge": 2.73}, {"atom": "Hf299", "place": "5.4 Å into the orthorhombic Hf₀.₅Zr₀.₅O₂ from the electrode's outer plane at interface 2", "bonds_angstrom": {"O286": 2.022, "O322": 2.082, "O280": 2.118, "O312": 2.126, "O285": 2.173, "O275": 2.284, "O315": 2.368}, "bader_charge": 2.73}], "PBEsol's initial-state shifts of all the Hf atoms, with no hole": [{"layer": "orthorhombic Hf₀.₅Zr₀.₅O₂", "bonded_to": "seven O", "atoms": 35, "mean_eV": 0.11, "range_eV": [-0.21, 0.45]}, {"layer": "orthorhombic Hf₀.₅Zr₀.₅O₂", "bonded_to": "eight O", "atoms": 1, "mean_eV": 0.25}], "median minutes for one hole on 32 CPUs, with each functional starting from the last one's orbitals": {"PBEsol": 31.7, "r²SCAN": 37.6, "LAK": 37.2}, "run_times": ["single points of the ground state in VASP, in PBEsol, then r²SCAN, then LAK (374 atoms): 4,543 s on 32 vCPUs (AMD EPYC).", "single points with a core hole in VASP, in PBEsol, then r²SCAN, then LAK, 4 runs (374 atoms): 5,533 to 6,930 s each on 32 vCPUs (AMD EPYC, Intel Xeon)."]}